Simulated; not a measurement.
{"formula": "Ba3N2", "space_group": "P-3m1", "property": "magnetic ground state among collinear orders", "method": {"name": "r²SCAN+rVV10", "program": "dft", "known_error": "On metals with no moment on V to Ni or in an f shell in our tests, it told rightly whether a magnet has a net moment or is an antiferromagnet in 4 of 7, gave moments to 7 of 18 that have no magnetic order, and made weak magnets' moments several times too large. Its competing phases and elements may have used any of our builds. Put on one zero, their energies agreed within 0.13 meV per atom in nine of ten, but about one magnetic run in fifty ended in another state."}, "notes": ["The moments are spins alone, and a site's is that within a sphere whose radius is about 0.4 of its atom's shortest bond."], "caution": "Some of these results are doubtful; see the notes after them.", "values": {"magnetic_order": "ferromagnetic", "kind_of_order_is_decided_in_this_method": false, "net_moment_μB_per_formula_unit": 0.1, "magnetisation_T": 0.008, "site_moments_μB": {"N": 0.1}, "spin_polarisation_at_fermi_level_percent": -53, "list_of_orders": [{"order": "parallel spins", "energy_meV_per_magnetic_atom": 0}, {"order": "no moments", "energy_meV_per_magnetic_atom": 0.5}]}, "structure": {"cell": {"a": 3.957, "c": 10.665}, "sites": [["Ba", "1a", 0, 0, 0], ["Ba", "2d", "1/3", "2/3", 0.2902], ["N", "2d", "1/3", "2/3", 0.8264]], "relaxed_in": "r²SCAN+rVV10", "starting_structure": "a calculated one from the Alexandria database"}, "ground_state": {"method": "r²SCAN+rVV10", "program": "dft", "energy_above_hull_meV_per_atom": 84}, "notes_on_the_results": {"notes": ["By their coarse meshes of k-points, the list's energies can be several meV off.", "The polarisation is averaged over about 0.1 eV, and is negative since it favours the minority spin.", "The magnetic order is undecided, since the lowest states are too close to rank with confidence. The values are for one of them. DFT often gives a metal weak moments that the real one lacks, so this one's may not be real.", "No state is clearly lower than this one, of those found from seven collinear starts. The list's distances and energies, per N, are from rougher runs with fewer k-points, on the structure relaxed from parallel spins. With the two compared states relaxed and with the full k-points, the best other state lies 1.8 meV per N higher. One rougher run, whose opposed spins are slight within the atomic spheres, ended 1.2 meV per N above parallel spins, and isn't counted among the other states."]}}